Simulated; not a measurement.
{"formula": "GeH2At2", "space_group": "C2/m", "property": "refractive index and optical absorption", "method": {"name": "r²SCAN+rVV10 by independent particles, moved to HSE06's gap, without excitons, local fields, phonons or spin–orbit coupling", "program": "dft", "known_error": "In our tests on 54 crystals with direct gaps over 1.2 eV, it missed the refractive index measured below the gap by 3% on average, while Abbe numbers were about a quarter too high, and absorption near the edge was often only half the measured."}, "notes": ["Local fields would lower the index and the absorption most for light polarised perpendicular to its layers. In our tests on four layered semiconductors, that index less the one within the layers was 0.2 to 0.6 too high, so a large birefringence may be half the real one, and a small one many times too small or of the wrong sign. If p, d or f levels of At form a band edge, spin–orbit coupling mixes them, which can brighten a weak or forbidden transition, though not one that parity forbids.", "The onsets share the error of HSE06's gap. We have no test against measurement on compounds of Po or At, and in our tests on 56 of Tl, Pb or Bi, HSE06 without spin–orbit coupling missed the measured gap by 0.5 eV on average, and was usually too wide.", "Coordinates of k are in the reciprocal axes of the conventional cell.", "The remaining notes are on the crystal's structure and ground state.", "Nearly all the compounds of At from which the hull is built are copies of like elements' compounds, so a missing competing phase is likelier than usual.", "Spin–orbit coupling, left out unless a result names it, is strong in At. In our r²SCAN tests it raised four astatides' formation energies by 0.2 eV per At atom, lowered KAtF₄'s by as much, and narrowed the astatides' gaps by up to 0.9 eV.", "The gap in r²SCAN+rVV10 is typically 20 to 30% too narrow, by our tests.", "With spin–orbit coupling a gap in r²SCAN+rVV10 is usually too narrow, so it needn't be nearer the real one than the gap without."], "caution": "Some of these results are doubtful; see the notes after them.", "values": {"refractive_index_at_long_wavelengths": 2.69, "electronic_permittivity": 7.26, "refractive_index_at_589_nm": 3.11, "refractive_index_at_589_nm_by_polarisation": {"along c": 2.81, "along a": 3.25, "along b": 3.25}, "birefringence_at_long_wavelengths": 0.242, "birefringence_at_589_nm": 0.444, "abbe_number": null, "onset_of_direct_absorption_at_1_per_μm_eV": 2.55, "onset_above_band_gap_eV": 0.47, "onset_of_direct_absorption_at_10_per_μm_eV": 2.66, "direct_absorption_at_589_nm_per_μm": 0, "efficiency_of_an_ideal_solar_cell_0.5_μm_thick_by_direct_absorption_percent": 8.9}, "structure": {"cell": {"a": 7.463, "b": 4.308, "c": 9.141, "beta": 89.99}, "sites": [["Ge", "2a", 0, 0, 0], ["H", "4i", 0.0032, 0, 0.4593], ["At", "4i", 0.3334, 0, 0.8012]], "relaxed_in": "r²SCAN+rVV10", "starting_structure": "a guess, made by putting other elements into another crystal's structure, with its cell estimated from like compounds, by learned potentials and a fit to DFT's volumes"}, "ground_state": {"method": "r²SCAN+rVV10", "program": "dft", "energy_above_hull_meV_per_atom": 25, "magnetic_order": "none"}, "notes_on_the_results": {"notes": ["Every transition is moved up by 0.34 eV, which makes the least direct gap 2.55 eV, as in HSE06. The band gap in HSE06 is 2.08 eV, and without phonons nothing is absorbed between the two.", "The transition across r²SCAN+rVV10's least direct gap, at a point near k = (0.06, 0.03, 0), is weak: its Kane energy 2|p|²/m is 0.66 eV, as a mean over polarisations. The first transition at that point whose mean Kane energy is 1 eV or more lies 0.41 eV higher.", "The polarisations' onsets lie close together: their spread, from where one reaches 1 per μm to where all do, is 0.04 eV.", "Up to 10 eV, the mean ε₂, smoothed by 0.1 eV, has peaks of 16 at 4.0 eV, 1.3 at 6.7 eV and 4.2 at 8.5 eV.", "The mean index rises by 0.6319 from 656 to 486 nm, for an Abbe number of 3.3, which doesn't count, since the crystal absorbs at or near those wavelengths.", "Sunlight (AM1.5G) offers 12.8 mA/cm² above the band gap of 2.08 eV, of which a film 500 nm thick on a mirror, with no reflection at its front, absorbs 5.5 by direct transitions. With only the radiative loss of a perfect absorber with that gap, a film's efficiency would be 8.9%. With so indirect a gap a real film also absorbs with a phonon's help, as silicon does, and could be far more efficient.", "Spin–orbit coupling, which is left out, narrows the least direct gap by 0.74 eV, and may move the onsets by as much. The absorption at 589 nm could then be much stronger. A solar cell's efficiency could be far from this one.", "The remaining notes are on the crystal's structure and ground state.", "The crystal's structure is within 0.1 Å of space group P-3m1."]}, "run_times": {"this_property": ["HSE06 single point with band energies (5 atoms, 81 k-points, bands at 4 k-points): 28 s on 16 vCPUs (Intel Xeon).", "r²SCAN+rVV10 single point with independent-particle optics, 2 runs (5 atoms, 120 k-points): 32 s (1 k-point for the optics, 11 empty bands) and 7.2 min (27 empty bands, k·p interpolation between the k-points) on 4 vCPUs (Intel Xeon).", "Together these used 38 vCPU-minutes."]}}